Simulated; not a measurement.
{"material": "amorphous SiO₂/largely crystalline HfO₂ with an oxide layer of 75% Ac and 25% Lu", "family": "dipole layers between amorphous silica and largely crystalline hafnia", "design": {"dopant": "Ac", "codopant": "Lu", "share": 25}, "added_cations_1e14_per_cm2": {"Ac": 5.44, "Lu": 1.81}, "method": "Learned potentials made this structure. NEP89 quenched the two films, and PET-MAD relaxed them, and then, with every mass set to 25 u, melted the middle of the stack at 5000 K, held it at 3200 K for 4.5 ps, cooled it to 1400 K in 9 ps and then to 100 K, and relaxed it. r²SCAN at 500 eV (PAW, Γ point, dipole correction) then relaxed it for up to 12 steps, towards 0.12 eV/Å. Atoms tagged 0 stayed where the potentials put them, and those tagged 2 moved as one body. The undoped stacks' and crystalline oxides' values were calculated beforehand in the DFT code, with the same PAW files. A threshold shift is the vacuum step of a blank, which is the same stack with a layer of HfO₂, less this stack's.", "check_against_measurements": "This method missed its check: for six elements, differences between mean shifts were 0.32 V off, where 0.25 was allowed and predicting no change gives 0.44. That supports a large change's direction, and not its size. The other quantities are unchecked. No measured shift was compared for Ac. No measured shift was compared for Lu.", "limits": "There is no silicon channel, gate metal or fixed charge, and the layer was put at the interface by hand. The potentials have no explicit long-range electrostatics. PET-MAD's energies favour large dipoles more than r²SCAN's do, so it probably exaggerates differences between layers. The slab's free faces can set its gap. The melt's height is fixed by an assumed volume for each oxide, which the added thickness mostly repeats.", "note": "This is one small glass. Its step scatters from glass to glass by 0.6 to 1.2 V, depending on the layer, so only the mean of many is a prediction. A state's shares are as the DFT code divides it among the atoms, and another division would give other shares.", "zero_of_the_shifts": "The blank only adds HfO₂ to HfO₂, which should shift nothing, yet its vacuum step lies 0.26 ± 0.05 V from that of the stack with no layer, for an unknown cause. So the zero of these shifts is unsure by about that much, and those from the blank were mostly more negative than the measured ones.", "threshold_shift_of_all_cells_V": {"mean": -0.499, "standard_error": 0.071, "cells": 128, "mean_from_the_stack_with_no_layer": -0.234}, "r2SCAN": {"vacuum_step_hafnia_less_silica_eV": -1.706, "slab_gap_eV": 3.672, "highest_filled_state_shares": {"Si": 0.03, "O": 0.94, "Hf": 0.0, "Ac": 0.02, "Lu": 0.01}, "lowest_empty_state_shares": {"Si": 0.0, "O": 0.39, "Hf": 0.61, "Ac": 0.0, "Lu": 0.0}, "threshold_shift_V": -0.135, "largest_force_left_eV_per_angstrom": 0.084, "dopants": {"Ac": {"effective_coordination_number": 5.9, "oxygen_bond_angstrom": 2.568, "share_of_its_oxygens_on_Si": 0.47, "share_of_its_oxygens_on_Hf": 0.6}, "Lu": {"effective_coordination_number": 4.87, "oxygen_bond_angstrom": 2.19, "share_of_its_oxygens_on_Si": 0.5, "share_of_its_oxygens_on_Hf": 0.4}}, "Si_O_Si_bridges": 40, "oxygens_on_one_Si": 16, "O_O_bonds": 0}, "structure_from_the_learned_potentials": {"cell_angstrom": [10.5, 10.5, 30.0], "elements": "Si O O O O Si Si O O O Si O Si O O Si Si O Si Si O O O O O O O Si O O Si O O O O O O O Si O Si Si O O Si O Si O O O O Si O O O O Si O O O Si O O Si O O Si O O Si Si Si O O O O Hf O O Hf Hf O O O O O Hf O O O O O Hf O O O Hf O O O O O O Hf O O Hf Hf Hf O O O O O Hf O O Hf Hf Hf O O Hf O O Hf O O O O Hf Hf O O Hf O Hf O Hf Hf O Hf Hf O Ac Ac O Ac O O Ac O O O O O Ac O O Ac Lu O O Lu", "tags": "11111010010010001101010101001101001111001001101010010010000111100101101111211121121112111212112221221111212212122111111222222121212211222212222211111111111111111111", "positions_angstrom": [[0.76, 3.249, 14.218], [7.091, 9.677, 13.051], [3.191, 8.458, 11.364], [8.37, 10.464, 10.762], [0.867, 6.586, 12.476], [1.683, 9.349, 6.062], [9.505, 6.131, 9.659], [3.358, 4.165, 8.658], [4.925, 0.256, 5.82], [10.482, 0.236, 12.317], [9.61, 0.079, 6.246], [5.833, 0.377, 8.286], [4.414, 1.582, 11.299], [0.012, 7.313, 8.938], [5.95, 8.423, 5.49], [5.747, 9.278, 8.556], [8.84, 3.137, 9.827], [0.929, 3.928, 12.735], [7.364, 8.308, 6.334], [6.81, 3.092, 12.166], [2.105, 6.207, 7.906], [9.824, 8.373, 13.092], [8.967, 1.576, 6.068], [1.433, 1.73, 14.219], [4.511, 8.769, 7.611], [5.453, 8.641, 9.992], [7.072, 8.589, 7.918], [4.584, 9.181, 6.017], [9.868, 2.128, 10.543], [3.192, 1.171, 12.269], [1.116, 0.447, 8.367], [5.209, 2.896, 11.841], [8.209, 4.13, 6.759], [3.106, 8.949, 5.339], [8.895, 5.871, 13.54], [3.15, 5.322, 12.923], [7.6, 3.557, 10.817], [5.601, 0.438, 11.272], [8.014, 2.541, 6.99], [8.266, 6.064, 8.659], [9.93, 0.564, 10.858], [0.682, 6.831, 7.534], [0.907, 7.991, 6.456], [2.209, 9.714, 13.733], [7.142, 0.224, 11.834], [1.533, 2.036, 8.352], [8.509, 1.462, 17.185], [8.243, 2.182, 8.562], [1.75, 5.173, 10.52], [2.145, 10.183, 7.374], [6.48, 2.259, 6.583], [2.67, 0.772, 13.774], [10.131, 0.107, 7.804], [10.202, 5.732, 6.878], [7.509, 1.656, 12.553], [7.892, 6.78, 6.165], [8.597, 5.654, 7.109], [3.987, 2.076, 7.392], [8.492, 9.428, 5.927], [9.173, 6.71, 11.101], [1.768, 5.212, 12.172], [3.893, 6.438, 9.764], [9.776, 4.483, 9.652], [5.31, 1.259, 7.024], [0.48, 10.253, 5.368], [3.673, 1.852, 9.909], [3.064, 2.584, 8.59], [0.746, 10.436, 9.953], [5.27, 7.111, 12.068], [2.675, 5.5, 9.225], [4.445, 7.58, 10.772], [9.725, 6.854, 12.624], [4.13, 2.966, 16.724], [6.515, 5.429, 15.73], [2.161, 9.31, 22.847], [5.994, 2.527, 18.762], [7.48, 9.324, 19.211], [7.209, 7.853, 20.548], [9.159, 9.31, 22.846], [5.717, 1.387, 20.451], [2.131, 6.165, 20.511], [3.911, 8.984, 24.66], [9.784, 8.904, 16.321], [1.586, 4.056, 15.347], [0.276, 5.625, 20.992], [2.156, 1.337, 22.646], [9.444, 7.222, 17.309], [0.915, 6.84, 17.444], [5.377, 8.395, 15.838], [5.66, 4.058, 22.846], [6.036, 5.196, 18.767], [9.161, 4.062, 22.849], [5.707, 6.471, 20.381], [9.654, 3.05, 19.575], [3.91, 1.291, 24.6], [0.409, 6.543, 24.61], [3.912, 10.423, 23.129], [10.038, 1.252, 16.658], [7.41, 6.542, 24.605], [2.161, 4.062, 22.844], [0.468, 0.51, 20.796], [3.923, 0.132, 20.982], [7.437, 5.33, 20.944], [5.826, 6.864, 16.958], [0.413, 3.732, 24.659], [2.219, 1.375, 18.59], [5.66, 7.838, 24.236], [0.409, 10.425, 23.13], [8.228, 4.631, 14.861], [7.409, 3.732, 24.661], [8.958, 5.606, 18.822], [0.409, 8.986, 24.659], [9.158, 1.338, 22.649], [4.771, 7.393, 18.79], [2.834, 7.39, 17.739], [9.343, 5.57, 16.224], [2.347, 4.982, 18.898], [7.628, 3.861, 19.197], [9.033, 6.672, 20.511], [9.159, 7.838, 24.236], [9.161, 6.589, 22.652], [3.911, 6.542, 24.608], [5.659, 2.586, 24.235], [5.658, 1.337, 22.649], [0.41, 1.292, 24.602], [2.487, 1.364, 20.543], [7.408, 8.983, 24.66], [3.989, 2.672, 20.41], [5.658, 6.585, 22.652], [2.789, 9.237, 17.131], [9.16, 2.587, 24.235], [2.159, 7.839, 24.24], [9.509, 8.273, 19.292], [7.513, 0.063, 20.979], [0.41, 5.177, 23.137], [5.661, 9.308, 22.844], [3.911, 5.176, 23.134], [7.411, 1.291, 24.606], [9.129, 1.466, 20.584], [7.411, 5.174, 23.134], [2.159, 6.589, 22.655], [2.16, 2.587, 24.232], [7.411, 10.425, 23.132], [3.91, 3.733, 24.66], [0.445, 4.069, 17.53], [4.841, 8.779, 13.594], [7.4, 2.614, 20.789], [9.175, 10.321, 14.482], [2.144, 7.854, 19.626], [7.44, 7.911, 17.695], [0.719, 10.048, 18.085], [7.405, 0.724, 16.276], [5.81, 10.356, 19.024], [8.624, 0.592, 18.678], [9.665, 3.164, 14.571], [4.009, 5.528, 20.994], [4.698, 0.606, 16.941], [8.264, 3.083, 17.332], [3.917, 6.044, 16.61], [4.246, 4.338, 14.783], [1.264, 8.957, 12.028], [6.792, 3.954, 13.51], [4.017, 0.834, 14.656], [4.244, 3.884, 18.577]]}, "structure_after_r2SCAN": {"cell_angstrom": [10.5, 10.5, 30.0], "elements": "Si O O O O Si Si O O O Si O Si O O Si Si O Si Si O O O O O O O Si O O Si O O O O O O O Si O Si Si O O Si O Si O O O O Si O O O O Si O O O Si O O Si O O Si O O Si Si Si O O O O Hf O O Hf Hf O O O O O Hf O O O O O Hf O O O Hf O O O O O O Hf O O Hf Hf Hf O O O O O Hf O O Hf Hf Hf O O Hf O O Hf O O O O Hf Hf O O Hf O Hf O Hf Hf O Hf Hf O Ac Ac O Ac O O Ac O O O O O Ac O O Ac Lu O O Lu", "tags": "11111010010010001101010101001101001111001001101010010010000111100101101111211121121112111212112221221111212212122111111222222121212211222212222211111111111111111111", "positions_angstrom": [[0.922, 3.242, 14.172], [7.213, 9.712, 13.036], [3.254, 8.428, 11.363], [8.468, 10.453, 10.719], [0.955, 6.592, 12.488], [1.683, 9.349, 6.062], [9.516, 6.126, 9.654], [3.358, 4.165, 8.658], [4.925, 0.256, 5.82], [10.591, 0.262, 12.28], [9.61, 0.079, 6.246], [5.833, 0.377, 8.286], [4.533, 1.601, 11.273], [0.012, 7.313, 8.938], [5.95, 8.423, 5.49], [5.747, 9.278, 8.556], [8.887, 3.136, 9.808], [0.986, 3.926, 12.688], [7.364, 8.308, 6.334], [6.936, 3.096, 12.186], [2.105, 6.207, 7.906], [9.921, 8.396, 13.086], [8.967, 1.576, 6.068], [1.524, 1.705, 14.117], [4.511, 8.769, 7.611], [5.47, 8.64, 9.984], [7.072, 8.589, 7.918], [4.584, 9.181, 6.017], [9.936, 2.125, 10.492], [3.335, 1.117, 12.238], [1.116, 0.447, 8.367], [5.324, 2.897, 11.882], [8.209, 4.13, 6.759], [3.106, 8.949, 5.339], [8.997, 5.879, 13.531], [3.244, 5.276, 12.867], [7.681, 3.586, 10.822], [5.73, 0.467, 11.214], [8.014, 2.541, 6.99], [8.266, 6.064, 8.659], [10.01, 0.565, 10.834], [0.682, 6.831, 7.534], [0.907, 7.991, 6.456], [2.353, 9.726, 13.739], [7.258, 0.23, 11.807], [1.533, 2.036, 8.352], [8.947, 1.634, 17.201], [8.243, 2.182, 8.562], [1.746, 5.195, 10.51], [2.145, 10.183, 7.374], [6.48, 2.259, 6.583], [2.812, 0.785, 13.757], [10.131, 0.107, 7.804], [10.202, 5.732, 6.878], [7.648, 1.658, 12.523], [7.892, 6.78, 6.165], [8.597, 5.654, 7.109], [3.987, 2.076, 7.392], [8.492, 9.428, 5.927], [9.236, 6.692, 11.108], [1.839, 5.213, 12.16], [3.917, 6.424, 9.747], [9.81, 4.482, 9.595], [5.31, 1.259, 7.024], [0.48, 10.253, 5.368], [3.738, 1.892, 9.91], [3.064, 2.584, 8.59], [0.804, 10.42, 9.925], [5.359, 7.099, 12.039], [2.675, 5.5, 9.225], [4.495, 7.545, 10.766], [9.813, 6.877, 12.621], [4.475, 3.052, 16.742], [6.789, 5.482, 15.752], [2.646, 9.507, 22.843], [6.455, 2.754, 18.8], [7.905, 9.482, 19.168], [7.647, 8.018, 20.517], [9.645, 9.507, 22.842], [6.181, 1.567, 20.423], [2.585, 6.293, 20.508], [4.396, 9.181, 24.656], [10.109, 9.018, 16.3], [1.841, 4.021, 15.247], [0.73, 5.797, 21.006], [2.642, 1.534, 22.642], [9.778, 7.331, 17.247], [1.244, 6.905, 17.396], [5.687, 8.45, 15.803], [6.145, 4.255, 22.842], [6.517, 5.39, 18.755], [9.646, 4.259, 22.845], [6.148, 6.649, 20.347], [10.116, 3.203, 19.574], [4.395, 1.488, 24.596], [0.894, 6.74, 24.606], [4.397, 10.62, 23.125], [10.483, 1.44, 16.707], [7.896, 6.739, 24.601], [2.647, 4.259, 22.84], [0.936, 0.674, 20.809], [4.433, 0.29, 21.015], [7.908, 5.506, 20.95], [6.172, 6.961, 16.946], [0.898, 3.929, 24.655], [2.848, 1.221, 18.575], [6.145, 8.034, 24.232], [0.894, 10.622, 23.126], [8.444, 4.654, 14.904], [7.894, 3.929, 24.657], [9.399, 5.766, 18.816], [0.895, 9.182, 24.655], [9.643, 1.535, 22.645], [5.129, 7.506, 18.8], [3.167, 7.414, 17.721], [9.626, 5.691, 16.154], [2.771, 5.134, 18.896], [8.081, 4.033, 19.227], [9.488, 6.843, 20.486], [9.645, 8.035, 24.232], [9.647, 6.786, 22.648], [4.397, 6.739, 24.604], [6.145, 2.783, 24.231], [6.143, 1.534, 22.645], [0.895, 1.489, 24.598], [2.973, 1.459, 20.506], [7.894, 9.18, 24.656], [4.398, 2.822, 20.345], [6.143, 6.782, 22.648], [3.128, 9.222, 17.038], [9.646, 2.784, 24.231], [2.644, 8.036, 24.236], [9.908, 8.438, 19.25], [7.982, 0.221, 20.973], [0.896, 5.374, 23.133], [6.146, 9.505, 22.84], [4.396, 5.372, 23.13], [7.896, 1.488, 24.602], [9.592, 1.616, 20.572], [7.896, 5.371, 23.13], [2.644, 6.786, 22.651], [2.646, 2.784, 24.228], [7.897, 10.622, 23.128], [4.395, 3.93, 24.656], [0.791, 4.222, 17.46], [4.968, 8.812, 13.555], [7.876, 2.773, 20.816], [9.385, 10.466, 14.483], [2.498, 7.961, 19.6], [7.788, 8.029, 17.685], [1.095, 10.116, 18.049], [7.832, 0.904, 16.305], [6.253, 10.541, 19.01], [9.051, 0.759, 18.683], [9.848, 3.163, 14.598], [4.48, 5.701, 21.012], [4.922, 0.639, 16.952], [8.688, 3.257, 17.355], [4.289, 6.048, 16.679], [4.494, 4.349, 14.721], [1.36, 8.961, 12.06], [6.977, 3.931, 13.55], [4.131, 0.932, 14.662], [4.703, 4.08, 18.5]]}, "run_times": ["melt and quench of 2 cells with the learned potential PET-MAD, 64 runs (164 atoms): 3,224 to 7,169 s each on 4 vCPUs (AMD EPYC, Intel Xeon).", "r²SCAN relaxation, 128 runs (164 atoms): 343 to 2,541 s each on 16 vCPUs (AMD EPYC, Intel Xeon).", "HSE06 single point, 4 runs (164 atoms): 760 to 2,092 s each on 16 vCPUs (AMD EPYC, Intel Xeon)."]}